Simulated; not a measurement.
{"formula": "Ca3SiH2", "space_group": "Cmcm", "property": "spin–orbit splittings at the band edges", "method": {"name": "r²SCAN with spin–orbit coupling", "program": "dft", "known_error": "In our tests on 11 semiconductors with no atom heavier than tellurium, r²SCAN's split-off energies were typically 5% under the measured ones (in Carrier and Wei, arXiv:cond-mat/0403409), while its gaps are usually too narrow, and its spin splittings have had only one test against measurement (Sakano et al., arXiv:1205.3005)."}, "notes": ["The bands, and so the gap, were made self-consistent with spin–orbit coupling, with no atom moved.", "The crystal has an inversion, which with time reversal keeps every level twofold, so no band's spins are split."], "values": {"r²SCAN_gap_without_the_coupling_eV": 0.59, "r²SCAN_gap_with_the_coupling_eV": 0.59, "valence_top_at": "Γ", "conduction_bottom_at": "Γ", "valence_spin_splitting_meV": 0, "valence_spin_splitting_coefficient_α_eV_Å": 0, "conduction_spin_splitting_meV": 0, "conduction_spin_splitting_coefficient_α_eV_Å": 0}, "structure": {"cell": {"a": 8.691, "b": 11.344, "c": 4.932}, "sites": [["Ca", "4c", 0, 0.1115, 0.25], ["Ca", "8g", 0.1995, 0.3819, 0.25], ["Si", "4c", 0, 0.7029, 0.25], ["H", "8e", 0.1564, 0, 0]], "relaxed_in": "r²SCAN", "starting_structure": "a calculated one, made by putting other elements into a structure from the Materials Project or the Crystallography Open Database and relaxing it with the learned potential PET-OMat"}, "ground_state": {"method": "r²SCAN", "program": "dft", "energy_above_hull_meV_per_atom": 25, "magnetic_order": "none"}, "notes_on_the_results": {"notes": ["Without the coupling, neither edge is a threefold level that lies clear of the other bands, so no split-off energy is given.", "The remaining notes are on the crystal's structure and ground state.", "At its size, the gap in r²SCAN is typically 20 to 40% too narrow, by our tests, and can be under half the real one."]}, "run_times": {"this_property": ["r²SCAN+SOC single point with band energies (12 atoms, 54 k-points, with a search for the band edges over many further k-points): 13 s on 16 vCPUs (Intel Xeon)."]}}